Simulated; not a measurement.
{"formula": "C6H4N2O10Zn", "space_group": "C2/c", "property": "band gap", "method": {"name": "HSE06, without phonons or spin–orbit coupling, but for the values that name the coupling", "program": "dft", "known_error": "In our tests on 150 semiconductors to which it gave 1 to 4 eV, HSE06 missed the measured gap by 0.3 eV on average, and was up to about 1 eV too narrow in ionic ones."}, "notes": ["Coordinates of k are in the reciprocal axes of the conventional cell."], "values": {"band_gap_eV": 3.08, "gap_type": "direct", "valence_top_at": "Γ", "conduction_bottom_at": "Γ", "least_direct_gap_eV": 3.08, "band_gap_with_spin_orbit_eV": 3.08}, "structure": {"cell": {"a": 16.36, "b": 6.374, "c": 9.704, "beta": 119.11}, "sites": [["Zn", "4e", 0, 0.0176, 0.25], ["C", "8f", 0.1544, 0.2342, 0.9745], ["C", "8f", 0.1839, 0.1421, 0.8592], ["C", "8f", 0.2243, 0.3265, 0.1143], ["O", "8f", 0.0459, 0.241, 0.4222], ["O", "8f", 0.0709, 0.2099, 0.9368], ["O", "8f", 0.1236, 0.0361, 0.7486], ["O", "8f", 0.1268, 0.4623, 0.2004], ["O", "8f", 0.2365, 0.1487, 0.626], ["N", "8f", 0.2032, 0.3851, 0.2356], ["H", "8f", -0.0012, 0.2729, 0.0417], ["H", "8f", 0.1052, 0.2146, 0.5164]], "relaxed_in": "r²SCAN+rVV10", "starting_structure": "a calculated one from the Materials Cloud three-dimensional crystals database, as copied in the data set Massive Atomic Diversity"}, "ground_state": {"method": "r²SCAN+rVV10", "program": "dft", "energy_above_hull_meV_per_atom": 449, "band_gap_eV": 2.23, "magnetic_order": "none"}, "notes_on_the_results": {"notes": ["The conduction bands are as low at a point near k = (0.39, 0.2, 0.1), to within 0.01 eV.", "Spin–orbit coupling doesn't change the gap in r²SCAN on this structure, and so is taken not to change HSE06's."]}, "run_times": {"this_property": ["HSE06 single point with band energies (46 atoms, 30 k-points, bands at 7 k-points): 44 s on 16 vCPUs (AMD EPYC).", "r²SCAN single point, 2 runs (46 atoms): 17 s (24 k-points) and 29 s (100 k-points) on 4 vCPUs (Intel Xeon).", "r²SCAN single point with band energies, 2 runs (46 atoms, 24 k-points): 35 s (bands at 29 k-points) and 57 s (bands at 75 k-points) on 4 vCPUs (Intel Xeon 6975P-C).", "r²SCAN+SOC single point with band energies (46 atoms, 24 k-points, with a search for the band edges over many further k-points): 1.8 min on 16 vCPUs (Intel Xeon).", "Together these used 49 vCPU-minutes.", "Of these, the runs added for a study of the band edges with spin–orbit coupling (methods run: r²SCAN, r²SCAN+SOC) used 38 vCPU-minutes.", "A calculation may also rest on runs that weren't added for it."]}}